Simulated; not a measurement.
{"formula": "BaPtO3", "space_group": "P6_3mc", "property": "piezoelectric response", "method": {"name": "r²SCAN, from the Berry phases and stresses of strained cells, the Born charges and the vibrations at Γ, at 0 K", "program": "dft", "known_error": "In our tests of r²SCAN on three crystals like wurtzite, d₃₃ was 2 to 20% from the measured one, and a soft crystal's coefficients, or those whose electrons' and atoms' parts largely cancel, can be much further off."}, "notes": ["The coefficients are the independent ones of one domain, in Voigt's notation, with x along a and y in the plane of a and b. e is for a held strain, and d for a free crystal. Both change sign in the inverted crystal.", "The values leave out spin–orbit coupling.", "The remaining notes are on the crystal's structure and ground state.", "In our tests on compounds of Rh, Ir, Pd, Pt or Au with oxygen or a halogen, the gap in r²SCAN was typically 30 to 50% narrower than HSE06's, which may itself be too wide.", "With spin–orbit coupling a gap in r²SCAN is usually too narrow, so it needn't be nearer the real one than the gap without."], "caution": "The crystal's structure or ground state is in some doubt; see the notes after the results.", "values": {"largest_longitudinal_e_C_per_m2": 1.36, "largest_longitudinal_d_pC_per_N": 15.2, "largest_shear_d_pC_per_N": 31.6, "size_of_hydrostatic_d_pC_per_N": 15.3, "largest_longitudinal_g_mV_m_per_N": 119, "largest_thickness_coupling_k2_percent": 6.7, "largest_shear_thickness_coupling_k2_percent": 9.3, "largest_clamped_film_e31f_C_per_m2": 0.81, "largest_harvesting_figure_GPa": 4.4, "e_C_per_m2": {"e15": 0.33, "e31": 0.98, "e33": 1.36}, "d_pC_per_N": {"d15": 31.6, "d31": 5.4, "d33": 4.4}, "elastic_constants_GPa": {"C11": 115, "C12": 41.2, "C13": 28.7, "C33": 237, "C44": 10.4}}, "structure": {"cell": {"a": 5.703, "c": 5.557}, "sites": [["Ba", "2b", "1/3", "2/3", 0], ["Pt", "2a", 0, 0, 0.1271], ["O", "6c", 0.1502, 0.8498, 0.3757]], "relaxed_in": "r²SCAN", "starting_structure": "a calculated one from the Alexandria database"}, "ground_state": {"method": "r²SCAN", "program": "dft", "energy_above_hull_meV_per_atom": 23, "magnetic_order": "none"}, "notes_on_the_results": {"notes": ["The longitudinal e is largest in size along c, at +1.36 C/m². Of that, −0.17 comes from the electrons with the atoms held, and +1.53 from the atoms' shifts, to which the vibration at 74 cm⁻¹ (64% Ba and 30% Pt, by kinetic energy) gives +1.31.", "A plate's most nearly longitudinal thickness vibration has a coupling k² of up to 6.7%, with the plate's normal along any direction 53° from c. Along it, the static permittivity with the cell held is 13.1, and the stiffness against stretching is 100 GPa. A shear thickness vibration's k² is up to 9.3%, with the normal along any direction normal to c. Its motion is along (x, y, z) = (0.00, 0.00, 1.00) if the normal lies along x, with an e of 0.33 C/m² in size and a stiffness at zero field of 10.4 GPa. The static permittivity along that normal is 11.4.", "In a film that its substrate holds in the plane, the transverse coefficient e₃₁,f, which is the charge on its faces for a stretch in the plane, is up to 0.81 C/m² in size, with the film's normal along c. With that normal, e₃₁,f is +0.81 C/m² for any stretch in the plane. Of the +0.81, +0.10 comes from the electrons with the atoms held, and +0.71 from the atoms' shifts, to which the vibration at 74 cm⁻¹ (64% Ba and 30% Pt, by kinetic energy) gives +0.69. The harvesting figure e₃₁,f²/ε is up to 4.4 GPa, with the normal along c, where the film's relative permittivity is 16.8.", "In size, the largest longitudinal d is 15.2 pC/N, along any direction 52° from c. The largest voltage coefficient g of a plate with electrodes on its faces, which is d over the free crystal's permittivity, both along its normal, is 119 mV m/N, along any direction 56° from c. The largest shear coefficient of any cut is 31.6 pC/N in size, with the field along any direction normal to c, and the shear in a plane that contains the field. The hydrostatic coefficient, which is the polarisation that an equal pressure on all sides gives, is 15.3 pC/N in size. For a field along the polar axis, in whichever sense gives the larger result, the least of the three principal strain coefficients is 4.4 pC/N, so the crystal swells in every direction.", "The remaining notes are on the crystal's structure and ground state.", "The crystal lies 23 meV per atom above another structure of this formula, one built by analogy with a form of BaMnO₃, in space group P6_3cm."]}, "run_times": {"this_property": ["r²SCAN DFPT Γ-point phonons, permittivity and Born charges with their ground state (10 atoms, 5×5×5 k-mesh, further k-points of its own for the field's response): 20 s on 16 vCPUs (AMD EPYC).", "r²SCAN single point with Berry-phase polarisation, 5 runs (10 atoms, 5×5×5 k-mesh): 9 to 18 s each on 4 vCPUs (AMD EPYC), summing to 62 s.", "Together these used 9.5 vCPU-minutes."]}}